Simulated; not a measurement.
{"formula": "K2(H6TeO6)(NO3)2·2H2O", "space_group": "P2_1/c", "property": "effective masses", "method": {"name": "r²SCAN without spin–orbit coupling or phonons, as the bare bands' conductivity masses, averaged over each edge's carriers at 300 K", "program": "The DFT code and BoltzTraP2 26.3.1", "known_error": "We have no test on bands as narrow as its holes', whose masses depend strongly on the functional, and whose real carriers often hop as small polarons, while in our tests the electrons' masses of 12 semiconductors were 8% off HSE06's."}, "notes": ["A carrier's mass is the harmonic mean over directions.", "The distance to the next band is the least at one k-point, among the states within 0.1 eV of the edge.", "A density-of-states mass gives the effective density of states at 300 K, and can lie under the conductivity mass where a band isn't parabolic.", "Values are capped at 50 mₑ. A heavier mass is only rough, and the interpolation's noise can make it far too light.", "Coordinates of k are in the reciprocal axes of the conventional cell.", "The remaining notes are on the crystal's structure and ground state.", "The gap in r²SCAN is typically 20 to 30% too narrow, by our tests."], "structure": {"cell": {"a": 6.935, "b": 7.103, "c": 13.161, "beta": 100.87}, "sites": [["K", "4e", 0.492, 0.0189, 0.1607], ["N", "4e", 0.3401, 0.0143, 0.3816], ["H", "4e", 0.0184, 0.0625, 0.8161], ["H", "4e", 0.1202, 0.0896, 0.6638], ["H", "4e", 0.0939, 0.6253, 0.1813], ["H", "4e", 0.1773, 0.1921, 0.5097], ["H", "4e", 0.2382, 0.7387, 0.4673], ["Te", "2a", 0, 0, 0], ["O", "4e", 0.0575, 0.6178, 0.6342], ["O", "4e", 0.1304, 0.5069, 0.217], ["O", "4e", 0.1422, 0.219, 0.0612], ["O", "4e", 0.2438, 0.6, 0.474], ["O", "4e", 0.2547, 0.5152, 0.9576], ["O", "4e", 0.3514, 0.177, 0.349], ["O", "4e", 0.409, 0.6213, 0.8408]], "relaxed_in": "r²SCAN", "starting_structure": "a measured one from the Crystallography Open Database"}, "values": {"electron_mass_mₑ": 2.1, "electron_masses_by_direction_mₑ": {"along b": 1.2, "along [10−1]": 2.0, "at 26° from the normal to the bc plane": 6.9}, "electron_density_of_states_mass_mₑ": 3.1, "effective_density_of_conduction_states_at_300_K_per_cm3": 1.3e+20, "conduction_bottom_at": "Γ", "distance_to_the_next_conduction_band_eV": 0.0, "hole_mass_mₑ": "over 50", "hole_masses_by_direction_mₑ": {"along b": 26, "at 17° from [10−1]": "over 50", "at 18° from [101]": "over 50"}, "hole_density_of_states_mass_mₑ": 32, "effective_density_of_valence_states_at_300_K_per_cm3": 4.6e+21, "valence_top_at": "near k = (0.16, 0.33, 0.31)", "distance_to_the_next_valence_band_eV": 0.0}, "ground_state": {"method": "r²SCAN", "program": "dft", "energy_above_hull_meV_per_atom": 0, "magnetic_order": "none"}, "notes_on_the_results": {"notes": ["The valence band comes within 0.02 eV of its top at a point near k = (0, 0.3, 0) too.", "Holes, whose edge lies at a point near k = (0.16, 0.33, 0.31): 26.5 mₑ along b, 81 at 17° from [10−1] and over 1100 at 18° from [101], with a harmonic mean of 59. Their band comes within 0.02 eV of that edge at a point near k = (0, 0.3, 0). Their density-of-states mass, with all bands and valleys, is 32.2 mₑ. At the edge's own wavevector, the next band lies 0.02 eV lower. Among the states within 0.1 eV of the edge, that vertical distance falls to zero."]}, "run_times": {"this_property": ["r²SCAN single point with band energies, 6 runs (58 atoms, 18 k-points): from 9 s (bands at 2 k-points) to 83 s (bands at 259 k-points) on 16 vCPUs (AMD EPYC), summing to 5.5 min.", "BoltzTraP2, band interpolation and Boltzmann transport (58 atoms, 10 bands, 465 irreducible k-points): 4 s on 4 vCPUs (AMD EPYC).", "Together these used 87 vCPU-minutes."]}}